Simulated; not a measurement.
{"formula": "Cs2Co2PdSe4", "space_group": "Fmmm", "property": "effective masses", "method": {"name": "r²SCAN+rVV10 without spin–orbit coupling or phonons, as the bare bands' conductivity masses, averaged over each edge's carriers at 300 K", "program": "The DFT code and BoltzTraP2 26.3.1", "known_error": "We have no test on magnets or on bands as narrow as its holes', whose masses depend strongly on the functional, and whose real carriers often hop as small polarons."}, "notes": ["A carrier's mass is the harmonic mean over directions.", "The distance to the next band is the least at one k-point, among the states within 0.1 eV of the edge.", "The moments are held in their order, which a real crystal may have lost at 300 K. Another order, even of nearly the same energy, can halve or double a heavy mass.", "Coordinates of k are in the reciprocal axes of the conventional cell.", "The remaining notes are on the crystal's structure and ground state.", "r²SCAN's large moments can open a gap in a chalcogenide or pnictide of Fe, Co or Ni that is really a metal, as FeSe is, though a real gap may also be over twice as wide.", "r²SCAN+rVV10 can choose the wrong magnetic order, or give one to a crystal that really has none."], "caution": "Some of these results are doubtful; see the notes after them.", "structure": {"cell": {"a": 6.191, "b": 10.795, "c": 14.457}, "sites": [["Cs", "8i", 0, 0, 0.3386], ["Co", "8e", 0.25, 0.25, 0], ["Pd", "4a", 0, 0, 0], ["Se", "16m", 0, 0.1755, 0.1097]], "relaxed_in": "r²SCAN+rVV10", "starting_structure": "a calculated one, made by putting other elements into a structure from the Materials Project or the Crystallography Open Database and relaxing it with the learned potential PET-OMat"}, "values": {"electron_mass_mₑ": 1.4, "electron_masses_by_direction_mₑ": {"along a": 0.76, "along b": 2.3, "along c": 2.3}, "electron_density_of_states_mass_mₑ": 2.5, "effective_density_of_conduction_states_at_300_K_per_cm3": 9.8e+19, "conduction_bottom_at": "near k = (0.39, 0.45, 1)", "distance_to_the_next_conduction_band_of_its_spin_eV": 0.41, "hole_mass_mₑ": 5.0, "hole_masses_by_direction_mₑ": {"along b": 2.4, "along a": 6.5, "along c": 28}, "hole_density_of_states_mass_mₑ": 11, "effective_density_of_valence_states_at_300_K_per_cm3": 8.8e+20, "valence_top_at": "zone-boundary point k = (0, 1, 1)", "distance_to_the_next_valence_band_of_its_spin_eV": 0.07}, "ground_state": {"method": "r²SCAN+rVV10", "program": "dft", "energy_above_hull_meV_per_atom": 59, "magnetic_order": "antiferromagnetic"}, "notes_on_the_results": {"notes": ["The gap of these bands, 0.79 eV, is well under HSE06's, 1.85, but HSE06 can overstate the gaps of such compounds, so either may be the nearer.", "The remaining notes are on the crystal's structure and ground state.", "Against the structure on which the magnetic orders were first compared, the lowest one's relaxation strains the crystal by up to 1.8%."]}, "run_times": {"this_property": ["r²SCAN+rVV10 single point with band energies, 7 runs (9 atoms, 160 k-points, spin-polarised): from 17 s (bands at 1 k-point) to 2.6 min (bands at 320 k-points) on 16 vCPUs, summing to 6.0 min.", "BoltzTraP2, band interpolation and Boltzmann transport (9 atoms, 12 bands, 630 irreducible k-points): 40 s on 4 vCPUs (AMD EPYC).", "Together these used 98 vCPU-minutes."]}}